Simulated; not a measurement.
{"formula": "AgPd2Se4", "space_group": "Fd-3m", "property": "Bader charges", "method": {"name": "r²SCAN, with Bader's analysis of the density", "program": "our DFT code", "known_error": "In our tests on over 100 crystals, our DFT code's and VASP's mean charges of an element differed by 0.01 e in the median, and by about 0.3 e at most, in perchlorates, where our DFT code's match a calculation with all the electrons."}, "notes": ["A Bader charge is not an oxidation state: in a salt it's usually smaller, and in an alloy it also counts how the atoms share the space.", "Our own script averages the atoms' charges, and gives any maximum of the density on a bond between two like atoms of a non-metal or metalloid to those atoms.", "Electrons between the atoms, as in an electride, count as an atom's unless the density has a maximum there."], "values": {"mean_charges_e": {"Ag": 0.31, "Pd": 0.33, "Se": -0.24}, "mean_basin_volumes_Å3": {"Ag": 23.8, "Pd": 16.1, "Se": 24.9}}, "structure": {"origin_choice": 2, "cell": {"a": 10.755}, "sites": [["Ag", "8a", 0.125, 0.125, 0.125], ["Pd", "16d", 0.5, 0.5, 0.5], ["Se", "32e", 0.2646, 0.2646, 0.2646]], "relaxed_in": "r²SCAN", "starting_structure": "a calculated one from the Alexandria database"}, "ground_state": {"method": "r²SCAN", "program": "our DFT code", "energy_above_hull_meV_per_atom": 27, "magnetic_order": "none"}, "run_times": {"this_property": ["Our DFT code, r²SCAN single point with Bader charges (14 atoms, 7×7×7 k-mesh): 27 s on 4 vCPUs (AMD EPYC)."]}}